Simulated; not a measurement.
{"formula": "ZrCoPdZn", "space_group": "F-43m", "property": "plasma frequency and Fermi velocity", "method": {"name": "r²SCAN", "program": "The DFT code and BoltzTraP2 26.3.1", "known_error": "In our tests on 28 metals, its plasma frequencies missed the measured ones by 13% in the median and were mostly too high, most of all in the magnets Fe and FeSn, at 1.7 and 2.6 times the measured."}, "notes": ["BoltzTraP2 interpolated the bands from 168 irreducible k-points. The sums over the Fermi surface are at 300 K, without spin–orbit coupling. The plasma frequency is Drude's, unscreened. All electrons are taken to have one mean free path λ, which isn't calculated. Correlations that make electrons heavier are left out.", "These are the figures of the magnetic order that is given, and can change much with that order.", "The remaining notes are on the crystal's structure and ground state.", "r²SCAN puts the magnetic metals Cr, Fe and Co too low in energy beside many of their compounds, so one that has been made can seem unstable, most of all where that element is among its competing phases.", "r²SCAN can give a metal moments that are too large, or that the real one lacks, and can choose the wrong order."], "structure": {"cell": {"a": 6.252}, "sites": [["Zr", "4a", 0, 0, 0], ["Co", "4c", 0.25, 0.25, 0.25], ["Pd", "4d", 0.75, 0.75, 0.75], ["Zn", "4b", 0.5, 0.5, 0.5]], "relaxed_in": "r²SCAN", "starting_structure": "a calculated one from the Open Quantum Materials Database"}, "values": {"plasma_frequency_eV": 3.66, "rms_fermi_velocity_1e5_m_per_s": 4.58, "resistivity_times_mean_free_path_1e-16_ohm_m2": 17.7}, "ground_state": {"method": "r²SCAN", "program": "dft", "energy_above_hull_meV_per_atom": 38, "magnetic_order": "antiferromagnetic"}, "notes_on_the_results": {"notes": ["On their own k-mesh, these sums have 0.37 states per eV and atom at the Fermi level."]}, "run_times": {"this_property": ["r²SCAN single point with band energies, 3 runs (8 atoms, 720 k-points, spin-polarised): from 22 s (bands at 72 k-points) to 71 s (bands at 168 k-points) on 16 vCPUs, summing to 1.9 min.", "BoltzTraP2, band interpolation and Boltzmann transport, 2 runs (8 atoms, 14 bands): 7 s (168 irreducible k-points) and 8 s (72 irreducible k-points) on 4 vCPUs (AMD EPYC).", "Together these used 32 vCPU-minutes."]}}